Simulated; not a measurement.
{"formula": "Sr5CaS6", "space_group": "C2/m", "property": "electronic permittivity and Born charges", "method": {"name": "HSE06 perturbation theory, with the ions held, on the structure from r²SCAN+rVV10", "program": "dft", "known_error": "In our tests of HSE06 on 19 crystals without moments, the electronic permittivity was typically 2% from the measured one, and at worst 35% too low."}, "notes": ["The indices and the reflectance, at normal incidence, hold well below the gap and above the vibrations, and the polarisability is by Clausius and Mossotti's relation. A single permittivity is a mean over directions, and the single index and the reflectance follow from the mean electronic permittivity. The principal indices are listed lowest first, and the birefringence is their spread.", "Tensors have x along a and y in the plane of a and b, and a Born tensor is that of the atom at its site's listed position, with a row for each direction of the field. An element's sites are numbered in the structure's order.", "The structure's stability wasn't tested in HSE06.", "The remaining notes are on the crystal's structure and ground state.", "The gap in r²SCAN+rVV10 is typically 20 to 30% too narrow, by our tests."], "caution": "Some of these results are doubtful; see the notes after them.", "values": {"electronic_permittivity": 4.23, "refractive_index": 2.06, "principal_refractive_indices": [2.057, 2.057, 2.058], "birefringence": 0.001, "reflectance_below_the_gap": 0.12, "electronic_polarisability_Å3_per_formula_unit": 39.4, "electronic_permittivity_tensor": [[4.23, 0, 0], [0, 4.23, 0], [0, 0, 4.23]], "born_charges_e": [{"site": "Sr1", "mean": 2.36, "tensor": [[2.38, 0, 0.05], [0, 2.31, 0], [0.04, 0, 2.39]]}, {"site": "Sr2", "mean": 2.36, "tensor": [[2.33, 0, -0.02], [0, 2.36, 0], [-0.02, 0, 2.39]]}, {"site": "Sr3", "mean": 2.36, "tensor": [[2.38, 0, 0], [0, 2.38, 0], [0, 0, 2.31]]}, {"site": "Ca", "mean": 2.32, "tensor": [[2.31, 0, 0], [0, 2.31, 0], [0, 0, 2.34]]}, {"site": "S1", "mean": -2.35, "tensor": [[-2.35, 0, 0.01], [0, -2.35, 0], [0.01, 0, -2.34]]}, {"site": "S2", "mean": -2.35, "tensor": [[-2.35, 0, -0.01], [0, -2.35, 0.01], [-0.01, 0.01, -2.36]]}]}, "structure": {"cell": {"a": 7.303, "b": 12.649, "c": 7.301, "beta": 109.48}, "sites": [["Sr", "2a", 0, 0, 0], ["Sr", "4g", 0, 0.3329, 0], ["Sr", "4h", 0, 0.1665, 0.5], ["Ca", "2d", 0, 0.5, 0.5], ["S", "4i", 0.2562, 0, 0.7451], ["S", "8j", 0.2448, 0.3371, 0.7457]], "relaxed_in": "r²SCAN+rVV10", "starting_structure": "a calculated one from the Alexandria database"}, "ground_state": {"method": "r²SCAN+rVV10", "program": "dft", "energy_above_hull_meV_per_atom": 10, "magnetic_order": "none"}, "notes_on_the_results": {"notes": ["Those differ slightly, which adds to the error of any difference between the runs, and can by itself fail a check.", "The field's k-mesh was a little too coarse. So HSE06's response is corrected by two thirds of the change that r²SCAN shows from that mesh to a converged one, since HSE06's electronic permittivity changed by about that share in our tests. Uncorrected, the mean electronic permittivity is 4.12."]}, "run_times": {"this_property": ["HSE06 single point (12 atoms, 8 k-points): 9 s on 16 vCPUs (Intel Xeon).", "HSE06 DFPT permittivity and Born charges with their ground state (12 atoms, 8 k-points): 4.0 min on 16 vCPUs (Intel Xeon).", "r²SCAN DFPT permittivity and Born charges with their ground state (12 atoms, 8 k-points): 2.8 min on 4 vCPUs (Intel Xeon).", "r²SCAN DFPT permittivity and Born charges with their ground state (12 atoms, 36 k-points, further k-points of its own for the field's response): 20 s on 16 vCPUs (AMD EPYC).", "Together these used 83 vCPU-minutes."]}}